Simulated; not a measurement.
{"subject": "GaN with Si on 2.78% of the N sites (1.2×10²¹ cm⁻³)", "series": ["Dopants on 2.78% of the N sites of GaN (1.2×10²¹ cm⁻³)", "Si on N in GaN"], "host": {"name": "GaN", "space_group": "P6_3mc", "conventional_vectors_ang": {"a": [1.592, 2.757, 0.0], "b": [1.592, -2.757, 0.0], "c": [0.0, 0.0, -5.184]}, "about": "Its lattice was relaxed beforehand in our DFT code, with r²SCAN.", "conduction_edge_at": "Γ", "valence_edge_at": "Γ"}, "cell": {"about": "One neutral dopant in a periodic cell with the undoped lattice, so the dopants form an ordered array, all of them substitutional, with no pairs, clusters or compensating defects. It doesn't show whether so much can be dissolved, or how much of it would be active in a real sample. In particular, one neutral dopant can't form a negative DX centre by taking another's electron.", "formula": "Ga36N35Si", "nearest_dopants_apart_ang": 9.6, "vectors_ang": [[4.776, -8.272, 0.0], [-4.776, -8.272, 0.0], [0.0, 0.0, -10.369]]}, "structure": {"method": "r²SCAN in VASP 6.6.1 (our patched build), on a k-mesh of 3×3×3, through Γ, with our own optimiser. PBEsol first relaxed 6 starts with no symmetry in a cell of 72 atoms: the dopant on its site, with its neighbours moved out or in, with a bond broken in either of two ways, and shaken. r²SCAN then relaxed the lowest few there, each with the symmetry that it nearly had, and the best once more with no symmetry and a bond stretched. A form with less symmetry is taken only if it's lower by about 0.03 eV. In r²SCAN, a dopant whose valence differs from the replaced atom's began with a moment, and unless one is given lost it, or was lower without it. A hybrid's own relaxation, which wasn't run, might trap a carrier that this leaves free.", "site": "N site, beside 4 Ga", "point_group": "3m", "keeps_the_site's_symmetry": true, "dopant's_move_ang": 0.07, "bonds_ang": ["Ga 2.204", "Ga 2.221", "Ga 2.221", "Ga 2.221"], "the_replaced_atom's_bonds_ang": ["Ga 1.946", "Ga 1.946", "Ga 1.946", "Ga 1.954"], "atoms_near_the_dopant_ang": ["Si 0.000 0.000 0.000", "Ga 0.000 0.000 -2.204", "Ga 0.000 2.059 0.832", "Ga -1.783 -1.030 0.832", "Ga 1.783 -1.030 0.832", "N -1.617 -2.799 0.060", "N 1.615 2.800 0.060", "N 1.617 -2.799 0.060", "N 3.232 -0.001 0.060", "N -1.615 2.800 0.060", "N -3.232 -0.001 0.060", "Ga 0.000 0.000 3.251", "N 0.000 1.899 -2.646", "N -1.645 -0.949 -2.646", "N 1.645 -0.949 -2.646", "N 0.000 1.896 2.755", "N -1.642 -0.948 2.755", "N 1.642 -0.948 2.755", "Ga -1.596 -2.740 -1.899", "Ga 1.575 2.752 -1.899", "Ga 1.596 -2.740 -1.899", "Ga 3.171 -0.012 -1.899", "Ga -1.575 2.752 -1.899", "Ga -3.171 -0.012 -1.899", "Ga 0.000 -3.674 0.701", "Ga 3.182 1.837 0.701", "Ga -3.182 1.837 0.701"]}, "lattice_strain": {"method": "r²SCAN in VASP 6.6.1 (our patched build): the doped cell's stress, less the undoped cell's and corrected for the plane waves' cutoff and the forces left on its atoms, over the host's stiffness. This is the strain that would free the cell, to first order, averaged over the dopant's orientations. It includes the free carriers' own effect. The bands below are at the undoped lattice, and the gap's further change is the undoped host's under this strain, in r²SCAN.", "known_error": "Against measured lattices, for 17 dopants in Si, Ge, diamond, GaAs, GaSb and two oxides, the median error in the strain over the dopants' density was 0.25 Å³, or 9%, with every sign right, which passed our check. In those oxides, Nb's in SrTiO₃ was 1% too large, and Sn's in In₂O₃ 37% too small. It has no layered host.", "mean_linear_strain_percent": 0.69, "by_axis_percent": {"across c": 0.57, "along c": 0.932}, "linear_strain_over_the_dopants'_density_ang3": 5.66, "gap's_further_change_eV": -0.156}, "bands": {"method": "Each method is a self-consistent run in VASP 6.6.1 (our patched build) on the structure above, with a Gaussian smearing of 0.08 eV and no spin–orbit coupling. Our own script unfolds its orbitals by projecting them on the host's Bloch states. A doped cell's band edge is where most of the weight of the host's edge state has gone, so the dopant's own states may lie in the gap beyond it. Where the dopant splits degenerate states, an edge or valley is the mean of those that fold onto one k-point of the cell. Changes are from the same cell with no dopant, and an edge's own shift is against the mean potential at the cores of the host's atoms beyond the dopant's neighbours. A share on an atom is that of the weight within all the atoms' spheres. Carriers count as free where over half of their orbital (or 35%, if that gives a whole number of them) lies on the host's few states nearest the edge, or nearly all on its nearest dozen, and the edge itself holds some. Two filled orbitals that share one such state evenly count as one. The plane waves reach 430 eV, with the PAW files Ga_d_GW, N_GW and Si_GW. Levels are from the doped cell's valence edge, and their ranges are over the k-points that were run. The dopant's own are the states with over a quarter of their weight on it, within the energies that were looked at. For these levels, an edge that isn't well defined is taken as the undoped cell's, aligned by the potential at the cores, or, in a cell with no free carriers or partly filled band, as its lowest empty level, if that is higher.", "known_error": "Which of a dopant's carriers are bound, and its own levels, weren't checked against measurements, and one dopant in a cell can't be a mixture of charge states. Mo on 6.25% of In₂O₃'s In sites has no free electrons here in HSE06, though measured Mo-doped films have 2 to 5×10²⁰ cm⁻³. In our tests on F in ZnO and Al in Si, a cutoff of 620 eV with finer grids moved the meta-GGAs' change of gap, Fermi level and mass by at most 1%. For Al in 54 atoms of Si, a finer k-mesh moved HSE06's by 3%, 1% and under 1%. The array's shape matters. For 147 dopants in two shapes of cell, scaled to one concentration, r²SCAN's change of gap differed by a median of 0.012 eV (28% of it), and for one in ten by over 0.04 eV, or more than its own size. ", "HSE06, a screened hybrid": {"k_mesh": "2×2×2, shifted off Γ", "spin": "It was started with a moment, and the array's moments are all parallel. An edge's level is the two spins' mean.", "outcome": "It gives no free carriers to the host's bands. The Fermi level lies in a partly filled band of the dopant's own making.", "moment_bohr_magnetons": {"cell": 1.0, "in_the_dopant's_sphere": 0.2, "in_its_neighbours'": 0.17}, "undoped_gap_eV": 3.199, "conduction_edge": {"shift_eV": 0.111, "weight_kept_percent": 93, "on_the_dopant_percent": 0.9, "minority_spin_over_majority_eV": 0.014}, "valence_edge": {"note": "It isn't well defined, since the dopant spreads its weight over levels that lie well apart.", "split_in_the_majority_spin_between": [{"shift_eV": -0.138, "weight_percent": 75}, {"shift_eV": 1.055, "weight_percent": 18}]}, "valence_band_at_the_level_that_one_hole_for_each_dopant_would_reach": {"slope_over_the_undoped_band's": 0.96, "at_each_pair_of_k_points": [0.96, 0.95], "with_only_the_seven_nearest_put_down_to_the_array": 0.94, "with_the_array's_own_slowing": 0.65, "weight_kept_percent": 70, "on_the_dopant_percent": 0.3, "on_the_replaced_atom_when_undoped_percent": 2.1}, "impurity_bands_in_the_gap": [{"spin": "majority", "range_at_its_few_k_points_eV": [0.27, 0.71], "on_the_dopant_percent": 24, "on_its_neighbours_percent": 30, "can_hold_electrons": 1}, {"spin": "minority", "range_at_its_few_k_points_eV": [0.75, 0.86], "on_the_dopant_percent": 23, "on_its_neighbours_percent": 28, "can_hold_electrons": 1}, {"spin": "majority", "range_at_its_few_k_points_eV": [0.73, 1.06], "on_the_dopant_percent": 23, "on_its_neighbours_percent": 26, "can_hold_electrons": 2}, {"spin": "minority", "range_at_its_few_k_points_eV": [1.01, 1.9], "on_the_dopant_percent": 25, "on_its_neighbours_percent": 33, "can_hold_electrons": 1}, {"spin": "minority", "range_at_its_few_k_points_eV": [1.69, 1.9], "on_the_dopant_percent": 24, "on_its_neighbours_percent": 29, "can_hold_electrons": 1}], "energies_looked_at_eV": [-1.3, 6.8], "notes": ["Its k-mesh is too coarse to give a wide band's mean level or filling, and may part one such band into several entries."]}, "r²SCAN, a meta-GGA": {"k_mesh": "4×4×4, shifted off Γ", "spin": "It was started with a moment, and the array's moments are all parallel. An edge's level is the two spins' mean.", "outcome": "It gives no free carriers to the host's bands. The Fermi level lies in a partly filled band of the dopant's own making.", "moment_bohr_magnetons": {"cell": 1.0, "in_the_dopant's_sphere": 0.18, "in_its_neighbours'": 0.15}, "undoped_gap_eV": 2.327, "conduction_edge": {"shift_eV": 0.119, "weight_kept_percent": 93, "on_the_dopant_percent": 0.9, "minority_spin_over_majority_eV": 0.017}, "valence_edge": {"note": "It isn't well defined, since the dopant spreads its weight over levels that lie well apart.", "split_in_the_majority_spin_between": [{"shift_eV": -0.135, "weight_percent": 73}, {"shift_eV": 0.959, "weight_percent": 20}]}, "valence_band_at_the_level_that_one_hole_for_each_dopant_would_reach": {"slope_over_the_undoped_band's": 0.96, "at_each_pair_of_k_points": [0.96, 0.95], "with_only_the_seven_nearest_put_down_to_the_array": 0.94, "with_the_array's_own_slowing": 0.63, "weight_kept_percent": 68, "on_the_dopant_percent": 0.3, "on_the_replaced_atom_when_undoped_percent": 2.1}, "impurity_bands_in_the_gap": [{"spin": "majority", "mean_eV": 0.39, "range_eV": [0.15, 0.61], "filled_percent": 100, "on_the_dopant_percent": 22, "on_its_neighbours_percent": 28, "can_hold_electrons": 1}, {"spin": "majority", "mean_eV": 0.72, "range_eV": [0.62, 0.96], "filled_percent": 100, "on_the_dopant_percent": 21, "on_its_neighbours_percent": 25, "can_hold_electrons": 2}, {"spin": "minority", "mean_eV": 0.77, "range_eV": [0.57, 1.41], "filled_percent": 94, "on_the_dopant_percent": 22, "on_its_neighbours_percent": 29, "can_hold_electrons": 2}, {"spin": "minority", "mean_eV": 1.22, "range_eV": [1.1, 1.41], "filled_percent": 12, "on_the_dopant_percent": 22, "on_its_neighbours_percent": 28, "can_hold_electrons": 1}], "energies_looked_at_eV": [-1.3, 5.9]}, "TASK, a meta-GGA made for band gaps": {"k_mesh": "4×4×4, shifted off Γ", "spin": "It was started with a moment, and the array's moments are all parallel. An edge's level is the two spins' mean.", "outcome": "It gives no free carriers to the host's bands. The Fermi level lies in a partly filled band of the dopant's own making.", "moment_bohr_magnetons": {"cell": 1.0, "in_the_dopant's_sphere": 0.2, "in_its_neighbours'": 0.15}, "undoped_gap_eV": 2.987, "conduction_edge": {"shift_eV": 0.112, "weight_kept_percent": 93, "on_the_dopant_percent": 0.8, "minority_spin_over_majority_eV": 0.018}, "valence_edge": {"note": "It isn't well defined, since the dopant spreads its weight over levels that lie well apart.", "split_in_the_majority_spin_between": [{"shift_eV": -0.141, "weight_percent": 73}, {"shift_eV": 1.01, "weight_percent": 20}]}, "valence_band_at_the_level_that_one_hole_for_each_dopant_would_reach": {"slope_over_the_undoped_band's": 0.96, "at_each_pair_of_k_points": [0.96, 0.95], "with_only_the_seven_nearest_put_down_to_the_array": 0.94, "with_the_array's_own_slowing": 0.63, "weight_kept_percent": 68, "on_the_dopant_percent": 0.3, "on_the_replaced_atom_when_undoped_percent": 2.1}, "impurity_bands_in_the_gap": [{"spin": "majority", "mean_eV": 0.42, "range_eV": [0.18, 0.63], "filled_percent": 100, "on_the_dopant_percent": 23, "on_its_neighbours_percent": 28, "can_hold_electrons": 1}, {"spin": "majority", "mean_eV": 0.76, "range_eV": [0.64, 1.01], "filled_percent": 100, "on_the_dopant_percent": 22, "on_its_neighbours_percent": 25, "can_hold_electrons": 2}, {"spin": "minority", "mean_eV": 0.85, "range_eV": [0.65, 1.49], "filled_percent": 94, "on_the_dopant_percent": 22, "on_its_neighbours_percent": 29, "can_hold_electrons": 2}, {"spin": "minority", "mean_eV": 1.31, "range_eV": [1.18, 1.49], "filled_percent": 13, "on_the_dopant_percent": 22, "on_its_neighbours_percent": 28, "can_hold_electrons": 1}], "energies_looked_at_eV": [-1.3, 6.6]}, "LAK, a meta-GGA made for gaps and bonding": {"k_mesh": "4×4×4, shifted off Γ", "spin": "It was started with a moment, and the array's moments are all parallel. An edge's level is the two spins' mean.", "outcome": "It gives no free carriers to the host's bands. The Fermi level lies in a partly filled band of the dopant's own making.", "moment_bohr_magnetons": {"cell": 1.0, "in_the_dopant's_sphere": 0.19, "in_its_neighbours'": 0.16}, "undoped_gap_eV": 2.704, "conduction_edge": {"shift_eV": 0.117, "weight_kept_percent": 93, "on_the_dopant_percent": 0.8, "minority_spin_over_majority_eV": 0.018}, "valence_edge": {"note": "It isn't well defined, since the dopant spreads its weight over levels that lie well apart.", "split_in_the_majority_spin_between": [{"shift_eV": -0.136, "weight_percent": 73}, {"shift_eV": 0.945, "weight_percent": 20}]}, "valence_band_at_the_level_that_one_hole_for_each_dopant_would_reach": {"slope_over_the_undoped_band's": 0.96, "at_each_pair_of_k_points": [0.96, 0.95], "with_only_the_seven_nearest_put_down_to_the_array": 0.94, "with_the_array's_own_slowing": 0.63, "weight_kept_percent": 68, "on_the_dopant_percent": 0.3, "on_the_replaced_atom_when_undoped_percent": 2.1}, "impurity_bands_in_the_gap": [{"spin": "majority", "mean_eV": 0.39, "range_eV": [0.16, 0.59], "filled_percent": 100, "on_the_dopant_percent": 23, "on_its_neighbours_percent": 28, "can_hold_electrons": 1}, {"spin": "majority", "mean_eV": 0.71, "range_eV": [0.61, 0.95], "filled_percent": 100, "on_the_dopant_percent": 22, "on_its_neighbours_percent": 25, "can_hold_electrons": 2}, {"spin": "minority", "mean_eV": 0.8, "range_eV": [0.6, 1.42], "filled_percent": 94, "on_the_dopant_percent": 23, "on_its_neighbours_percent": 29, "can_hold_electrons": 2}, {"spin": "minority", "mean_eV": 1.25, "range_eV": [1.13, 1.42], "filled_percent": 13, "on_the_dopant_percent": 23, "on_its_neighbours_percent": 27, "can_hold_electrons": 1}], "energies_looked_at_eV": [-1.3, 6.3]}, "agreement": "The methods agree on the number of free carriers."}, "run_times": ["PBEsol relaxation of a doped cell in VASP, 6 runs (72 atoms): 143 to 478 s each on 8 vCPUs (AMD EPYC, Intel Xeon).", "r²SCAN relaxation of a doped cell in VASP, 4 runs (72 atoms): 2,050 to 4,996 s each on 32 vCPUs (AMD EPYC, Intel Xeon).", "r²SCAN stress of the doped cell in VASP (72 atoms): 1,520 s on 32 vCPUs (AMD EPYC).", "r²SCAN stress of the undoped cell in VASP (72 atoms): 1,256 s on 16 vCPUs (AMD EPYC).", "r²SCAN bands of the doped cell in VASP (72 atoms): 1,499 s on 32 vCPUs (AMD EPYC).", "r²SCAN bands of the undoped cell in VASP (72 atoms): 516 s on 32 vCPUs (AMD EPYC).", "TASK bands of the doped cell in VASP (72 atoms): 2,317 s on 32 vCPUs (AMD EPYC).", "TASK bands of the undoped cell in VASP (72 atoms): 587 s on 32 vCPUs (AMD EPYC).", "LAK bands of the doped cell in VASP (72 atoms): 1,239 s on 32 vCPUs (AMD EPYC).", "LAK bands of the undoped cell in VASP (72 atoms): 595 s on 32 vCPUs (AMD EPYC).", "HSE06 bands of the doped cell in VASP (72 atoms): 9,070 s on 32 vCPUs (AMD EPYC).", "HSE06 bands of the undoped cell in VASP (72 atoms): 4,705 s on 32 vCPUs (AMD EPYC)."]}